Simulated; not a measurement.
{"formula": "SrAcNpN4", "space_group": "I4mm", "property": "Bader charges", "method": {"name": "r²SCAN, with Bader's analysis of the density", "program": "our DFT code", "known_error": "In our tests on over 100 crystals, our DFT code's and VASP's mean charges of an element differed by 0.01 e in the median, and by about 0.3 e at most, in perchlorates, where our DFT code's match a calculation with all the electrons."}, "notes": ["Sites are numbered by element in the order of the structure's list, and are given only where an element's atoms differ by 0.05 e or more.", "A Bader charge is not an oxidation state: in a salt it's usually smaller, and in an alloy it also counts how the atoms share the space.", "Our own script averages the atoms' charges, and gives any maximum of the density on a bond between two like atoms of a non-metal or metalloid to those atoms.", "The values leave out spin–orbit coupling.", "The remaining notes are on the crystal's structure and ground state.", "With spin–orbit coupling a gap in r²SCAN is usually too narrow, so it needn't be nearer the real one than the gap without."], "values": {"mean_charges_e": {"Sr": 1.53, "Ac": 2.08, "Np": 2.37, "N": -1.5}, "charges_of_unlike_sites_e": {"N1": -1.53, "N2": -1.56, "N3": -1.45}, "mean_basin_volumes_Å3": {"Sr": 17.9, "Ac": 23.3, "Np": 13.5, "N": 15.7}}, "structure": {"cell": {"a": 4.246, "c": 13.014}, "sites": [["Sr", "2a", 0, 0, 0], ["Ac", "2a", 0, 0, 0.2921], ["Np", "2a", 0, 0, 0.6424], ["N", "2a", 0, 0, 0.4876], ["N", "2a", 0, 0, 0.8011], ["N", "4b", 0, 0.5, 0.1488]], "relaxed_in": "r²SCAN", "starting_structure": "a calculated one from the Alexandria database"}, "ground_state": {"method": "r²SCAN", "program": "our DFT code", "energy_above_hull_meV_per_atom": 78, "magnetic_order": "none"}, "notes_on_the_results": {"notes": ["The remaining notes are on the crystal's structure and ground state.", "At its size, the gap in r²SCAN is typically 20 to 40% too narrow, by our tests, and can be under half the real one.", "Spin–orbit coupling takes the ground state's density of states at the Fermi level from 0.00 to 0.15 per eV per atom."]}, "run_times": {"this_property": ["Our DFT code, r²SCAN single point with Bader charges (7 atoms, 288 k-points): 35 s on 4 vCPUs (Intel Xeon)."]}}